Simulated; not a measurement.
{"conductor": "Ru (hcp)", "space_group": "P6_3/mmc (194)", "shape": "a free-standing (0001) film", "atoms_in_the_bare_cut's_repeat": "Ru8", "cover_on_the_upper_face": "H", "nominal_thickness_nm_at_r²SCAN's_lattice": 1.71, "series": ["The (0001) films of Ru (hcp), with H on the upper face", "Covers on the 1.71 nm (0001) film of Ru (hcp)"], "about": "The ballistic conductance counts the channels that are open along the current, with the atoms at rest. It's the most that this perfect periodic structure could pass, with ideal contacts, and isn't a resistivity: a real line conducts far less once it's longer than a mean free path, and roughness can scatter its surface's states most.", "method": "Plane-wave PAW DFT in VASP, in r²SCAN, PBEsol and RPBE, at 450 eV, with the datasets H and Ru_pv, about 13 Å of vacuum and no dipole correction. The structure is r²SCAN's, and in PBEsol and RPBE it's scaled evenly to that method's own bulk volume, without being relaxed again. The self-consistent run, which gives the work function, has a Gaussian smearing of 0.06 eV, and k-points that span 60 Å or more. In its fixed potential we took the bands and their slopes at 170 k-points in r²SCAN. Our own script then continued each level linearly across its cell of that mesh, found the chemical potential at 300 K, and averaged the number of open channels over the electrons' energies. The bulk's values are calculated likewise, along the same direction. The nominal thickness is that of a layer that holds the conductor's atoms at the bulk's mean volume for an atom. The adsorption energy is over the bare film and half of a molecule of H2, at 0 K and with no zero-point energy, so a negative one binds. 1 fΩ m² is 10⁻¹⁵ Ω m², and one quantum is 77.5 µS.", "structure_found_by": "It's a flat cut through the crystal. It keeps r²SCAN's bulk lattice along its plane, in the shortest repeat. PBEsol relaxed all its atoms, both as cut and from a shaken start with no symmetry. The shaken one ended no lower, to within 5 meV, so r²SCAN then relaxed the other. Longer repeats and other packings weren't searched, so it needn't be the lowest form, and a real film might reconstruct or break up. One H atom in each 2 of those repeats was then set on the upper face at 6 places in turn, and the whole film was shaken and relaxed in PBEsol. Those ended up to 0.54 eV apart, and r²SCAN relaxed the lowest, in any symmetry that it nearly had and that cost it no energy. It did the same for the next that was over 0.02 eV higher, and this is the lower of the two. Other coverages, other orders and starts beneath the face weren't tried. The cover has one atom in every 2 repeats of the bare film, or 7.9 per nm². It's perfectly ordered, so it changes the bands but scatters nothing. Its atoms lie 2.7 Å apart, in rows that are 4.7 Å apart and run at 60° to [11-20] and 30° to [1-100]. r²SCAN's relaxation has 0.1 eV of smearing, and k-points that span 40 Å or more. With those it also tried a start with parallel moments and one with mixed signs. No moment of 0.1 μB stayed that lowers the cell by 3 meV, so the final runs start with no spin.", "tests": "Our sums gave free electrons' exact conductance within 1% in one, two and three dimensions, but they can miscount at a node or a small gap, usually upwards, unless the mesh there is very fine. Several metals' bulk conductances are within about 1% of those that a second code, our DFT code, gave by another method, and CoSi's and CuAl2's within 3%. A finer mesh moved most tested bulks' by at most about 1%. In seven films, of Cu, Ru, Mo, NiAl, MoP, CoSi and NbAs, a cutoff of 600 eV, 5 Å more vacuum, denser k-points or a finer mesh for the bands moved r²SCAN's conductance by at most 1.1%, its excess energy by 0.4% and its work function by 0.03 eV (0.7%). ", "lab_check": "The conductance hasn't been checked against measurements. The work functions missed our check, on 24 clean faces of ten elements, in films of 1.5 nm or more, against Derry, Kern and Worth's recommended values (as arXiv:1902.07811 quotes them). On average r²SCAN's were 0.28 eV (5.9%) off, PBEsol's 0.20 eV (4.2%) and RPBE's 0.41 eV (8.7%), mostly too low, where our mark was 5%. Their changes between faces were 38 to 43% off, against a mark of 35%, though about 89% had the right sign.", "results": {"r²SCAN": {"ballistic_conductance_along": {"[11-20]": {"in_quanta_of_2e2_over_h_per_nm_of_width": 30.3, "per_area_of_the_cross_section_per_fOhm_m2": 1.38, "the_bulk's_per_fOhm_m2": 1.46, "over_the_bulk's": 0.945, "over_the_bare_film's": 0.911, "quanta_with_the_chemical_potential_shifted_by_eV": {"-0.2": 29.4, "-0.1": 29.7, "+0.1": 30.6, "+0.2": 33.1}, "conductivity_over_the_bulk's_if_all_states_had_one_lifetime": 0.746}, "[1-100]": {"in_quanta_of_2e2_over_h_per_nm_of_width": 31.4, "per_area_of_the_cross_section_per_fOhm_m2": 1.43, "the_bulk's_per_fOhm_m2": 1.41, "over_the_bulk's": 1.01, "over_the_bare_film's": 0.953, "quanta_with_the_chemical_potential_shifted_by_eV": {"-0.2": 30.5, "-0.1": 31.0, "+0.1": 31.1, "+0.2": 32.8}, "conductivity_over_the_bulk's_if_all_states_had_one_lifetime": 0.811}}, "density_of_states_at_the_chemical_potential_per_eV_and_atom_of_the_conductor": 0.886, "the_bulk's_density_of_states": 0.771, "mean_of_the_two_faces'_work_functions_eV": 5.03, "adsorption_energy_eV_per_atom": -0.66}, "PBEsol": {"lengths_scaled_by": 0.9942, "ballistic_conductance_along": {"[11-20]": {"in_quanta_of_2e2_over_h_per_nm_of_width": 30.9, "per_area_of_the_cross_section_per_fOhm_m2": 1.41, "the_bulk's_per_fOhm_m2": 1.47, "over_the_bulk's": 0.959, "over_the_bare_film's": 0.914, "quanta_with_the_chemical_potential_shifted_by_eV": {"-0.2": 30.0, "-0.1": 30.3, "+0.1": 30.9, "+0.2": 33.2}, "conductivity_over_the_bulk's_if_all_states_had_one_lifetime": 0.763}, "[1-100]": {"in_quanta_of_2e2_over_h_per_nm_of_width": 31.7, "per_area_of_the_cross_section_per_fOhm_m2": 1.45, "the_bulk's_per_fOhm_m2": 1.42, "over_the_bulk's": 1.02, "over_the_bare_film's": 0.95, "quanta_with_the_chemical_potential_shifted_by_eV": {"-0.2": 31.0, "-0.1": 31.4, "+0.1": 31.2, "+0.2": 32.8}, "conductivity_over_the_bulk's_if_all_states_had_one_lifetime": 0.823}}, "density_of_states_at_the_chemical_potential_per_eV_and_atom_of_the_conductor": 0.897, "the_bulk's_density_of_states": 0.777, "mean_of_the_two_faces'_work_functions_eV": 5.14, "adsorption_energy_eV_per_atom": -0.81}, "RPBE": {"lengths_scaled_by": 1.0099, "ballistic_conductance_along": {"[11-20]": {"in_quanta_of_2e2_over_h_per_nm_of_width": 30.3, "per_area_of_the_cross_section_per_fOhm_m2": 1.36, "the_bulk's_per_fOhm_m2": 1.43, "over_the_bulk's": 0.949, "over_the_bare_film's": 0.914, "quanta_with_the_chemical_potential_shifted_by_eV": {"-0.2": 29.3, "-0.1": 29.6, "+0.1": 30.7, "+0.2": 33.5}, "conductivity_over_the_bulk's_if_all_states_had_one_lifetime": 0.742}, "[1-100]": {"in_quanta_of_2e2_over_h_per_nm_of_width": 31.3, "per_area_of_the_cross_section_per_fOhm_m2": 1.41, "the_bulk's_per_fOhm_m2": 1.38, "over_the_bulk's": 1.02, "over_the_bare_film's": 0.954, "quanta_with_the_chemical_potential_shifted_by_eV": {"-0.2": 30.6, "-0.1": 30.7, "+0.1": 31.0, "+0.2": 33.1}, "conductivity_over_the_bulk's_if_all_states_had_one_lifetime": 0.808}}, "density_of_states_at_the_chemical_potential_per_eV_and_atom_of_the_conductor": 0.981, "the_bulk's_density_of_states": 0.845, "mean_of_the_two_faces'_work_functions_eV": 4.86, "adsorption_energy_eV_per_atom": -0.47}}, "agreement_on_the_conductance_per_area": {"[11-20]": {"range_across_methods_as_percent_of_their_mean": 3, "it_is": "below the bulk's in every method"}, "[1-100]": {"range_across_methods_as_percent_of_their_mean": 3, "it_is": "within 3% of the bulk's in at least one method"}}, "inside_the_film": {"about": "In r²SCAN. The shares of the conductance along [11-20] weigh each state by its projections on the atoms' spheres, which favour d orbitals.", "layers": 8, "spacings_of_the_top_layers_in_the_bulk_and_here_A": [[2.132, 2.081], [2.132, 2.131], [2.132, 2.145]], "the_cover": {"atoms_per_nm2": 7.9, "height_over_the_conductor's_highest_atom_A": 1.03, "bonds_within_1.25_times_its_shortest_A": {"Ru": [1.87, 1.87, 1.92]}, "percent_of_the_conductance": 0.1}, "percent_of_the_conductance_by_layer_from_the_top": [["Ru2", 16.0], ["Ru2", 10.9], ["Ru2", 10.4], ["Ru2", 11.9], ["Ru2", 11.4], ["Ru2", 11.1], ["Ru2", 11.6], ["Ru2", 16.5]]}, "structure_in_r²SCAN": {"repeat_A": [[4.063, 2.3457, 0.0], [-1.3543, 2.3458, 0.0]], "currents'_directions": {"[11-20]": [1.0, 0.0, 0.0], "[1-100]": [0.0, -1.0, 0.0]}, "atoms_A": [["Ru", 2.708, 1.561, 7.519], ["Ru", 1.356, 0.781, 9.572], ["Ru", 2.71, 1.562, 11.711], ["Ru", 1.355, 0.78, 13.853], ["Ru", 2.709, 1.562, 15.984], ["Ru", 1.355, 0.78, 18.135], ["Ru", 2.714, 1.564, 20.245], ["Ru", 1.375, 0.791, 22.332], ["Ru", 4.064, 3.908, 7.522], ["Ru", 2.709, 3.126, 9.571], ["Ru", 4.062, 3.907, 11.711], ["Ru", 2.711, 3.127, 13.856], ["Ru", 4.062, 3.906, 15.987], ["Ru", 2.713, 3.128, 18.126], ["Ru", 4.066, 3.909, 20.277], ["Ru", 2.701, 3.121, 22.352], ["H", -0.015, -0.011, 23.383]]}, "run_times": ["r²SCAN relaxation of a bulk crystal, in VASP, 2 runs (2 atoms): 24 to 67 s each on 16 vCPUs (AMD EPYC).", "r²SCAN bands of a bulk crystal, in VASP (2 atoms): 178 s on 16 vCPUs (AMD EPYC).", "PBEsol relaxation of a bulk crystal, in VASP, 2 runs (2 atoms): 9 to 29 s each on 16 vCPUs (AMD EPYC).", "PBEsol bands of a bulk crystal, in VASP (2 atoms): 74 s on 16 vCPUs (AMD EPYC).", "RPBE relaxation of a bulk crystal, in VASP, 2 runs (2 atoms): 18 to 44 s each on 16 vCPUs (AMD EPYC, Intel Xeon).", "RPBE bands of a bulk crystal, in VASP (2 atoms): 67 s on 16 vCPUs (AMD EPYC).", "PBEsol relaxation of a film, in VASP, 10 runs (8 to 17 atoms): 135 to 2,155 s each on 16 vCPUs (AMD EPYC, Intel Xeon).", "r²SCAN relaxation of a film, in VASP, 3 runs (8 to 17 atoms): 361 to 2,019 s each on 16 vCPUs (AMD EPYC).", "r²SCAN single point of a film, in VASP, 7 runs (8 to 17 atoms): 322 to 2,484 s each on 16 vCPUs (AMD EPYC, Intel Xeon).", "r²SCAN bands of a film, in VASP, 2 runs (8 to 17 atoms): 538 to 2,765 s each on 16 vCPUs (AMD EPYC).", "r²SCAN single point of a bulk crystal, in VASP (2 atoms): 41 s on 16 vCPUs (AMD EPYC).", "PBEsol bands of a film, in VASP, 2 runs (8 to 17 atoms): 246 to 2,117 s each on 16 vCPUs (AMD EPYC, Intel Xeon).", "PBEsol single point of a bulk crystal, in VASP (2 atoms): 17 s on 16 vCPUs (AMD EPYC).", "RPBE bands of a film, in VASP, 2 runs (8 to 17 atoms): 246 to 1,606 s each on 16 vCPUs (AMD EPYC, Intel Xeon).", "RPBE single point of a bulk crystal, in VASP (2 atoms): 25 s on 16 vCPUs (Intel Xeon).", "r²SCAN relaxation of a molecule, in VASP, 2 runs (2 atoms): 26 to 31 s each on 16 vCPUs (AMD EPYC).", "r²SCAN single point of a molecule, in VASP (2 atoms): 12 s on 16 vCPUs (AMD EPYC).", "PBEsol single point of a film, in VASP (8 atoms): 175 s on 16 vCPUs (Intel Xeon).", "PBEsol relaxation of a molecule, in VASP, 2 runs (2 atoms): 6 to 11 s each on 16 vCPUs (AMD EPYC, Intel Xeon).", "PBEsol single point of a molecule, in VASP (2 atoms): 7 s on 16 vCPUs (AMD EPYC).", "RPBE single point of a film, in VASP (8 atoms): 202 s on 16 vCPUs (AMD EPYC).", "RPBE relaxation of a molecule, in VASP, 2 runs (2 atoms): 6 to 25 s each on 16 vCPUs (AMD EPYC).", "RPBE single point of a molecule, in VASP (2 atoms): 8 s on 16 vCPUs (AMD EPYC)."]}